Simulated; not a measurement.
{"material": "amorphous Dy₀.₇Ta₀.₃O₁.₃₁N₀.₃₃ on 4H-SiC", "family": "amorphous insulators on GaN and silicon carbide", "design": {"channel": "4H-SiC", "host": "Dy", "guest": "Ta", "share": 0.3, "nitrogen": 0.2}, "what": "one periodic stack of amorphous Dy₀.₇Ta₀.₃O₁.₃₁N₀.₃₃ and 4H-SiC(0001), with two interfaces", "formula": "Dy25Ta11C120H24N14O56Si120", "method": "Quenched from the melt with the learned potential PET-MAD, and partly relaxed in r²SCAN (our DFT code) with the channel's inner planes held. The barriers use this stack's line-up, HSE06 edges for the channel, and dielectric-dependent PBE0 edges for the vibrating glass. The channel is two mirrored halves, whose backs are capped with hydrogen and face each other across a gap.", "check_against_measurements": {"summary": "Barriers for holes were compared with 18 photoemission values from three groups, mostly of simple oxides on GaN. A change of insulator within one group's values was 0.63 eV off, against 1.03 eV for predicting no change, but among the metal oxides alone it was hardly better than predicting no change. Barriers for electrons failed the same check (1.6 eV off, no better than no change), and oxynitrides, the interface's own dipole and the other properties are unchecked.", "properties": {"barrier for holes": {"bar": "missed, with an error in a change of 0.63 eV, where 0.5 was allowed and predicting no change gives 1.03", "least_change_taken_as_resolved": "0.65 eV"}}, "failed": {"barrier for electrons": "an error in a change of 1.63 eV, against a bar of 0.50 and 1.60 for predicting no change"}}, "known_limit": "Against 12 measured cases on GaN and SiC, ten of this method's conduction edges were within about 0.8 eV, as often high as low. MgO's was about 3 eV too low, and that of an oxide of Al and Ti 1.5 eV too high. So a change in the barrier for electrons between insulators was no better than predicting none. Where our DFT code holds a lanthanide's 4f shell in the core, it uses pslibrary's PAW files with an added f projector. That projector was set by agreement with VASP, so a repeat in VASP isn't wholly independent.", "caveats": ["The learned potential treated Dy as Y. DFT has Dy with its 4f shell in the core, so the edges leave out any 4f levels.", "By our own rule, a cell is partly crystallised if its cations' strongest Bragg peak is over half a perfect crystal's. Glassy ones have 0.15 to 0.4 of it, and some lie between.", "The hybrid's gaps of these glasses can miss those of real films by about 2 eV either way. Silica's is 9.9 eV against a measured 8.9 (Afanas'ev and Stesmans, 2000), and MgO's barriers on GaN are 2.3 eV for holes and 0.1 for electrons, against a measured 1.2 and 2.8 (Supardan and colleagues, 2019)."], "quench_ps": 13.8, "partly_crystallised": false, "strongest_bragg_peak_of_the_cations": 0.332, "barriers_ev": {"electrons": 0.178, "holes": 1.321}, "r2scan_gap_at_one_k_point_ev": 1.462, "largest_force_left_ev_angstrom": 0.091, "structure_from_learned_potential": {"lattice_angstrom": [[9.228, 5.328, 0.0], [-9.228, 5.328, 0.0], [0.0, 0.0, 45.113]], "sites_fractional": [["Si", 0.0005, 0.5048, 0.6066], ["Si", 0.1654, 0.835, 0.6049], ["Si", 0.9981, 0.0001, 0.61], ["Si", 0.16, 0.3333, 0.6088], ["Si", 0.3325, 0.6691, 0.6097], ["Si", 0.3322, 0.1734, 0.6083], ["Si", 0.5053, 0.5101, 0.6101], ["Si", 0.6684, 0.8383, 0.6029], ["Si", 0.4978, 0.0061, 0.6083], ["Si", 0.6659, 0.3424, 0.6074], ["Si", 0.8408, 0.6727, 0.608], ["Si", 0.8305, 0.1751, 0.6076], ["C", 0.1692, 0.6692, 0.5927], ["C", 0.3326, 0.0057, 0.5936], ["C", 0.1641, 0.1688, 0.5943], ["C", 0.3333, 0.5026, 0.5957], ["C", 0.4984, 0.8365, 0.5945], ["C", 0.4985, 0.3402, 0.5942], ["C", 0.6702, 0.6714, 0.5937], ["C", 0.834, 0.007, 0.594], ["C", 0.6638, 0.1722, 0.5936], ["C", 0.8341, 0.5037, 0.593], ["C", 0.0006, 0.8379, 0.5927], ["C", 0.9985, 0.337, 0.5933], ["Si", 0.1672, 0.6665, 0.5514], ["Si", 0.3334, 0.0018, 0.5518], ["Si", 0.1663, 0.1669, 0.5524], ["Si", 0.3331, 0.5, 0.5528], ["Si", 0.4992, 0.8335, 0.5516], ["Si", 0.4992, 0.3346, 0.5522], ["Si", 0.6671, 0.6668, 0.5515], ["Si", 0.834, 0.0015, 0.5517], ["Si", 0.6661, 0.1679, 0.5519], ["Si", 0.8336, 0.5005, 0.5516], ["Si", 1.0, 0.8342, 0.5515], ["Si", 0.9999, 0.3339, 0.5517], ["C", 0.1667, 0.5, 0.5378], ["C", 0.3333, 0.8333, 0.5378], ["C", 0.1667, 1.0, 0.5378], ["C", 0.3333, 0.3333, 0.5378], ["C", 0.5, 0.6667, 0.5378], ["C", 0.5, 0.1667, 0.5378], ["C", 0.6667, 0.5, 0.5378], ["C", 0.8333, 0.8333, 0.5378], ["C", 0.6667, 1.0, 0.5378], ["C", 0.8333, 0.3333, 0.5378], ["C", 0.0, 0.6667, 0.5378], ["C", 0.0, 0.1667, 0.5378], ["Si", 0.1667, 0.5, 0.4958], ["Si", 0.3333, 0.8333, 0.4958], ["Si", 0.1667, 1.0, 0.4958], ["Si", 0.3333, 0.3333, 0.4958], ["Si", 0.5, 0.6667, 0.4958], ["Si", 0.5, 0.1667, 0.4958], ["Si", 0.6667, 0.5, 0.4958], ["Si", 0.8333, 0.8333, 0.4958], ["Si", 0.6667, 1.0, 0.4958], ["Si", 0.8333, 0.3333, 0.4958], ["Si", 0.0, 0.6667, 0.4958], ["Si", 0.0, 0.1667, 0.4958], ["C", 0.1667, 0.6667, 0.4819], ["C", 0.3333, 0.0, 0.4819], ["C", 0.1667, 0.1667, 0.4819], ["C", 0.3333, 0.5, 0.4819], ["C", 0.5, 0.8333, 0.4819], ["C", 0.5, 0.3333, 0.4819], ["C", 0.6667, 0.6667, 0.4819], ["C", 0.8333, 0.0, 0.4819], ["C", 0.6667, 0.1667, 0.4819], ["C", 0.8333, 0.5, 0.4819], ["C", 0.0, 0.8333, 0.4819], ["C", 0.0, 0.3333, 0.4819], ["Si", 0.1667, 0.6667, 0.44], ["Si", 0.3333, 0.0, 0.44], ["Si", 0.1667, 0.1667, 0.44], ["Si", 0.3333, 0.5, 0.44], ["Si", 0.5, 0.8333, 0.44], ["Si", 0.5, 0.3333, 0.44], ["Si", 0.6667, 0.6667, 0.44], ["Si", 0.8333, 0.0, 0.44], ["Si", 0.6667, 0.1667, 0.44], ["Si", 0.8333, 0.5, 0.44], ["Si", 0.0, 0.8333, 0.44], ["Si", 0.0, 0.3333, 0.44], ["C", 1.0, 0.5, 0.4262], ["C", 0.1667, 0.8333, 0.4262], ["C", 0.0, 0.0, 0.4262], ["C", 0.1667, 0.3333, 0.4262], ["C", 0.3333, 0.6667, 0.4262], ["C", 0.3333, 0.1667, 0.4262], ["C", 0.5, 0.5, 0.4262], ["C", 0.6667, 0.8333, 0.4262], ["C", 0.5, 1.0, 0.4262], ["C", 0.6667, 0.3333, 0.4262], ["C", 0.8333, 0.6667, 0.4262], ["C", 0.8333, 0.1667, 0.4262], ["Si", 1.0, 0.5, 0.3842], ["Si", 0.1667, 0.8333, 0.3842], ["Si", 0.0, 0.0, 0.3842], ["Si", 0.1667, 0.3333, 0.3842], ["Si", 0.3333, 0.6667, 0.3842], ["Si", 0.3333, 0.1667, 0.3842], ["Si", 0.5, 0.5, 0.3842], ["Si", 0.6667, 0.8333, 0.3842], ["Si", 0.5, 1.0, 0.3842], ["Si", 0.6667, 0.3333, 0.3842], ["Si", 0.8333, 0.6667, 0.3842], ["Si", 0.8333, 0.1667, 0.3842], ["C", 0.1667, 0.6667, 0.3702], ["C", 0.3333, 0.0, 0.3702], ["C", 0.1667, 0.1667, 0.3702], ["C", 0.3333, 0.5, 0.3702], ["C", 0.5, 0.8333, 0.3702], ["C", 0.5, 0.3333, 0.3702], ["C", 0.6667, 0.6667, 0.3702], ["C", 0.8333, 0.0, 0.3702], ["C", 0.6667, 0.1667, 0.3702], ["C", 0.8333, 0.5, 0.3702], ["C", 0.0, 0.8333, 0.3702], ["C", 0.0, 0.3333, 0.3702], ["H", 0.1667, 0.6667, 0.3465], ["H", 0.3333, 0.0, 0.3465], ["H", 0.1667, 0.1667, 0.3465], ["H", 0.3333, 0.5, 0.3465], ["H", 0.5, 0.8333, 0.3465], ["H", 0.5, 0.3333, 0.3465], ["H", 0.6667, 0.6667, 0.3465], ["H", 0.8333, 0.0, 0.3465], ["H", 0.6667, 0.1667, 0.3465], ["H", 0.8333, 0.5, 0.3465], ["H", 0.0, 0.8333, 0.3465], ["H", 0.0, 0.3333, 0.3465], ["Si", 0.9968, 0.5004, 0.998], ["Si", 0.1666, 0.835, 0.9993], ["Si", 0.0043, 0.0024, 0.0019], ["Si", 0.1638, 0.3323, 0.9994], ["Si", 0.3314, 0.6618, 0.9981], ["Si", 0.3344, 0.1736, 0.0004], ["Si", 0.498, 0.4996, 0.999], ["Si", 0.665, 0.8331, 0.9999], ["Si", 0.4988, 0.9958, 0.0012], ["Si", 0.6627, 0.3282, 0.9992], ["Si", 0.8293, 0.6651, 0.0006], ["Si", 0.8329, 0.1631, 0.0005], ["C", 0.166, 0.6664, 0.012], ["C", 0.3329, 0.0014, 0.0133], ["C", 0.167, 0.1689, 0.0148], ["C", 0.3311, 0.4986, 0.0135], ["C", 0.4968, 0.8284, 0.0138], ["C", 0.5015, 0.3357, 0.014], ["C", 0.6643, 0.6672, 0.0138], ["C", 0.8335, 0.9979, 0.0142], ["C", 0.6657, 0.1629, 0.014], ["C", 0.831, 0.4979, 0.0133], ["C", 0.0003, 0.8325, 0.0139], ["C", 0.9972, 0.3339, 0.0131], ["Si", 0.1666, 0.6663, 0.055], ["Si", 0.3331, 0.0002, 0.0556], ["Si", 0.167, 0.1677, 0.0561], ["Si", 0.3331, 0.5, 0.0554], ["Si", 0.4992, 0.8317, 0.0558], ["Si", 0.5005, 0.3342, 0.0556], ["Si", 0.6659, 0.6666, 0.0557], ["Si", 0.8331, 0.9995, 0.056], ["Si", 0.6666, 0.1662, 0.0558], ["Si", 0.8329, 0.4993, 0.0554], ["Si", 0.0003, 0.8331, 0.0559], ["Si", 0.9995, 0.3339, 0.0554], ["C", 0.1667, 0.5, 0.0696], ["C", 0.3333, 0.8333, 0.0696], ["C", 0.1667, 1.0, 0.0696], ["C", 0.3333, 0.3333, 0.0696], ["C", 0.5, 0.6667, 0.0696], ["C", 0.5, 0.1667, 0.0696], ["C", 0.6667, 0.5, 0.0696], ["C", 0.8333, 0.8333, 0.0696], ["C", 0.6667, 1.0, 0.0696], ["C", 0.8333, 0.3333, 0.0696], ["C", 0.0, 0.6667, 0.0696], ["C", 0.0, 0.1667, 0.0696], ["Si", 0.1667, 0.5, 0.1116], ["Si", 0.3333, 0.8333, 0.1116], ["Si", 0.1667, 1.0, 0.1116], ["Si", 0.3333, 0.3333, 0.1116], ["Si", 0.5, 0.6667, 0.1116], ["Si", 0.5, 0.1667, 0.1116], ["Si", 0.6667, 0.5, 0.1116], ["Si", 0.8333, 0.8333, 0.1116], ["Si", 0.6667, 1.0, 0.1116], ["Si", 0.8333, 0.3333, 0.1116], ["Si", 0.0, 0.6667, 0.1116], ["Si", 0.0, 0.1667, 0.1116], ["C", 0.1667, 0.6667, 0.1256], ["C", 0.3333, 0.0, 0.1256], ["C", 0.1667, 0.1667, 0.1256], ["C", 0.3333, 0.5, 0.1256], ["C", 0.5, 0.8333, 0.1256], ["C", 0.5, 0.3333, 0.1256], ["C", 0.6667, 0.6667, 0.1256], ["C", 0.8333, 0.0, 0.1256], ["C", 0.6667, 0.1667, 0.1256], ["C", 0.8333, 0.5, 0.1256], ["C", 0.0, 0.8333, 0.1256], ["C", 0.0, 0.3333, 0.1256], ["Si", 0.1667, 0.6667, 0.1674], ["Si", 0.3333, 0.0, 0.1674], ["Si", 0.1667, 0.1667, 0.1674], ["Si", 0.3333, 0.5, 0.1674], ["Si", 0.5, 0.8333, 0.1674], ["Si", 0.5, 0.3333, 0.1674], ["Si", 0.6667, 0.6667, 0.1674], ["Si", 0.8333, 0.0, 0.1674], ["Si", 0.6667, 0.1667, 0.1674], ["Si", 0.8333, 0.5, 0.1674], ["Si", 0.0, 0.8333, 0.1674], ["Si", 0.0, 0.3333, 0.1674], ["C", 1.0, 0.5, 0.1813], ["C", 0.1667, 0.8333, 0.1813], ["C", 0.0, 0.0, 0.1813], ["C", 0.1667, 0.3333, 0.1813], ["C", 0.3333, 0.6667, 0.1813], ["C", 0.3333, 0.1667, 0.1813], ["C", 0.5, 0.5, 0.1813], ["C", 0.6667, 0.8333, 0.1813], ["C", 0.5, 1.0, 0.1813], ["C", 0.6667, 0.3333, 0.1813], ["C", 0.8333, 0.6667, 0.1813], ["C", 0.8333, 0.1667, 0.1813], ["Si", 1.0, 0.5, 0.2232], ["Si", 0.1667, 0.8333, 0.2232], ["Si", 0.0, 0.0, 0.2232], ["Si", 0.1667, 0.3333, 0.2232], ["Si", 0.3333, 0.6667, 0.2232], ["Si", 0.3333, 0.1667, 0.2232], ["Si", 0.5, 0.5, 0.2232], ["Si", 0.6667, 0.8333, 0.2232], ["Si", 0.5, 1.0, 0.2232], ["Si", 0.6667, 0.3333, 0.2232], ["Si", 0.8333, 0.6667, 0.2232], ["Si", 0.8333, 0.1667, 0.2232], ["C", 0.1667, 0.6667, 0.2372], ["C", 0.3333, 0.0, 0.2372], ["C", 0.1667, 0.1667, 0.2372], ["C", 0.3333, 0.5, 0.2372], ["C", 0.5, 0.8333, 0.2372], ["C", 0.5, 0.3333, 0.2372], ["C", 0.6667, 0.6667, 0.2372], ["C", 0.8333, 0.0, 0.2372], ["C", 0.6667, 0.1667, 0.2372], ["C", 0.8333, 0.5, 0.2372], ["C", 0.0, 0.8333, 0.2372], ["C", 0.0, 0.3333, 0.2372], ["H", 0.1667, 0.6667, 0.2609], ["H", 0.3333, 0.0, 0.2609], ["H", 0.1667, 0.1667, 0.2609], ["H", 0.3333, 0.5, 0.2609], ["H", 0.5, 0.8333, 0.2609], ["H", 0.5, 0.3333, 0.2609], ["H", 0.6667, 0.6667, 0.2609], ["H", 0.8333, 0.0, 0.2609], ["H", 0.6667, 0.1667, 0.2609], ["H", 0.8333, 0.5, 0.2609], ["H", 0.0, 0.8333, 0.2609], ["H", 0.0, 0.3333, 0.2609], ["O", 0.0512, 0.4038, 0.9052], ["O", 0.3202, 0.9032, 0.7761], ["O", 0.0152, 0.5223, 0.6428], ["N", 0.9534, 0.403, 0.8471], ["O", 0.5782, 0.171, 0.8222], ["O", 0.8076, 0.0817, 0.8415], ["O", 0.6597, 0.308, 0.9636], ["O", 0.8784, 0.0003, 0.7281], ["Ta", 0.2838, 0.0567, 0.7852], ["Ta", 0.1156, 0.5532, 0.8708], ["O", 0.0068, 0.2369, 0.7901], ["Dy", 0.6484, 0.6603, 0.8055], ["O", 0.4417, 0.6561, 0.7843], ["N", 0.861, 0.0812, 0.9048], ["O", 0.3299, 0.1795, 0.6454], ["Dy", 0.4843, 0.8735, 0.8075], ["Dy", 0.7793, 0.4859, 0.8678], ["O", 0.2795, 0.0544, 0.8915], ["Dy", 0.2906, 0.2522, 0.873], ["O", 0.2379, 0.0874, 0.8245], ["O", 0.0119, 0.0141, 0.9651], ["Dy", 0.242, 0.7459, 0.7369], ["O", 0.1619, 0.8235, 0.641], ["O", 0.5181, 0.2965, 0.8649], ["Ta", 0.7031, 0.5542, 0.6707], ["Dy", 0.5911, 0.3462, 0.7366], ["N", 0.4325, 0.7101, 0.7211], ["Dy", 0.817, 0.3122, 0.9341], ["O", 0.441, 0.2512, 0.7787], ["Dy", 0.3383, 0.0293, 0.9385], ["Ta", 0.1668, 0.6686, 0.6667], ["O", 0.963, 0.8988, 0.8487], ["Dy", 0.169, 0.9916, 0.6721], ["O", 0.8273, 0.1885, 0.6434], ["O", 0.662, 0.3555, 0.6435], ["Dy", 0.8011, 0.2533, 0.8024], ["O", 0.3352, 0.1828, 0.9647], ["Ta", 0.9142, 0.221, 0.8704], ["Dy", 0.8564, 0.792, 0.7413], ["O", 0.0926, 0.2354, 0.8574], ["Dy", 0.322, 0.3573, 0.6723], ["O", 0.2198, 0.833, 0.6948], ["O", 0.4989, 0.5063, 0.9633], ["Dy", 0.6437, 0.1792, 0.6721], ["O", 0.35, 0.4266, 0.9052], ["Ta", 0.9522, 0.4708, 0.7353], ["Dy", 0.9839, 0.036, 0.8108], ["Dy", 0.0778, 0.1985, 0.7424], ["O", 0.4566, 0.4345, 0.7134], ["O", 0.9912, 0.5071, 0.961], ["Dy", 0.6516, 0.6026, 0.9287], ["N", 0.3322, 0.6761, 0.6488], ["O", 0.6681, 0.618, 0.8744], ["O", 0.6886, 0.999, 0.6875], ["O", 0.4937, 0.0091, 0.6439], ["O", 0.4034, 0.4186, 0.8316], ["O", 0.1555, 0.1689, 0.6981], ["Dy", 0.5571, 0.7708, 0.6775], ["O", 0.4896, 0.9764, 0.9647], ["O", 0.7455, 0.2504, 0.8863], ["N", 0.6651, 0.8489, 0.9603], ["O", 0.9688, 0.6632, 0.7349], ["Ta", 0.2342, 0.4748, 0.9317], ["Ta", 0.5211, 0.322, 0.8212], ["O", 0.786, 0.5005, 0.916], ["Dy", 0.5198, 0.0897, 0.87], ["O", 0.3638, 0.9082, 0.8435], ["N", 0.8474, 0.665, 0.6451], ["O", 0.5738, 0.7579, 0.9064], ["Ta", 0.4897, 0.8214, 0.9362], ["Dy", 0.7095, 0.0725, 0.7349], ["O", 0.2739, 0.4049, 0.757], ["O", 0.4683, 0.9534, 0.9106], ["N", 0.5267, 0.5309, 0.6484], ["Dy", 0.7791, 0.8647, 0.8735], ["O", 0.2902, 0.6427, 0.8985], ["Dy", 0.9859, 0.6848, 0.9323], ["O", 0.5557, 0.1447, 0.7181], ["O", 0.144, 0.3255, 0.6449], ["O", 0.6358, 0.5951, 0.7571], ["N", 0.1645, 0.3449, 0.9618], ["O", 0.5938, 0.788, 0.8382], ["Ta", 0.8552, 0.9824, 0.9407], ["O", 0.8259, 0.6682, 0.9647], ["O", 0.7145, 0.7051, 0.6969], ["O", 0.7776, 0.3455, 0.7596], ["Dy", 0.4449, 0.6127, 0.8676], ["O", 0.1656, 0.8418, 0.9621], ["N", 0.1202, 0.0286, 0.7664], ["Ta", 0.449, 0.5681, 0.7433], ["O", 0.1087, 0.5527, 0.702], ["O", 0.8329, 0.8399, 0.7883], ["Dy", 0.9342, 0.1194, 0.6762], ["O", 0.8665, 0.8298, 0.9181], ["O", 0.7444, 0.436, 0.6995], ["Dy", 0.1582, 0.8879, 0.8577], ["O", 0.2586, 0.6013, 0.8396], ["N", 0.0938, 0.5296, 0.7641], ["O", 0.8371, 0.1504, 0.9638], ["N", 0.3343, 0.6591, 0.9582], ["O", 0.9217, 0.2723, 0.7198], ["N", 0.0368, 0.6721, 0.8799], ["Dy", 0.2013, 0.46, 0.7988], ["N", 0.9914, 0.9927, 0.6471], ["O", 0.6687, 0.0353, 0.7822], ["N", 0.7003, 0.4786, 0.8172]]}, "structure_after_r2scan": {"lattice_angstrom": [[9.228, 5.328, 0.0], [-9.228, 5.328, 0.0], [0.0, 0.0, 45.113]], "sites_fractional": [["Si", 0.0011, 0.5033, 0.6068], ["Si", 0.166, 0.8328, 0.6052], ["Si", 0.0006, 0.9977, 0.6102], ["Si", 0.1603, 0.3311, 0.6089], ["Si", 0.3332, 0.6664, 0.6102], ["Si", 0.3332, 0.1718, 0.6083], ["Si", 0.5048, 0.5068, 0.6099], ["Si", 0.6699, 0.8376, 0.5998], ["Si", 0.4986, 0.0057, 0.6087], ["Si", 0.6665, 0.34, 0.6072], ["Si", 0.8412, 0.6705, 0.608], ["Si", 0.8316, 0.1739, 0.6077], ["C", 0.1702, 0.6679, 0.5929], ["C", 0.333, 0.0038, 0.5938], ["C", 0.165, 0.1675, 0.5943], ["C", 0.3335, 0.5007, 0.5958], ["C", 0.4996, 0.8355, 0.5951], ["C", 0.4996, 0.3384, 0.5941], ["C", 0.6706, 0.6702, 0.5938], ["C", 0.836, 0.006, 0.5943], ["C", 0.6649, 0.1704, 0.5937], ["C", 0.8347, 0.5021, 0.593], ["C", 0.0013, 0.8357, 0.5928], ["C", 0.9993, 0.3358, 0.5935], ["Si", 0.1673, 0.666, 0.5516], ["Si", 0.3334, 0.0016, 0.5519], ["Si", 0.1665, 0.1664, 0.5525], ["Si", 0.3328, 0.4993, 0.5529], ["Si", 0.499, 0.8332, 0.5514], ["Si", 0.499, 0.334, 0.5522], ["Si", 0.6673, 0.6662, 0.5512], ["Si", 0.8348, 0.0016, 0.5513], ["Si", 0.6663, 0.1678, 0.552], ["Si", 0.834, 0.5002, 0.5517], ["Si", 0.0004, 0.8338, 0.5517], ["Si", 0.9998, 0.3339, 0.5518], ["C", 0.1667, 0.5, 0.5378], ["C", 0.3333, 0.8333, 0.5378], ["C", 0.1667, 1.0, 0.5378], ["C", 0.3333, 0.3333, 0.5378], ["C", 0.5, 0.6667, 0.5378], ["C", 0.5, 0.1667, 0.5378], ["C", 0.6667, 0.5, 0.5378], ["C", 0.8333, 0.8333, 0.5378], ["C", 0.6667, 1.0, 0.5378], ["C", 0.8333, 0.3333, 0.5378], ["C", 0.0, 0.6667, 0.5378], ["C", 0.0, 0.1667, 0.5378], ["Si", 0.1667, 0.5, 0.4958], ["Si", 0.3333, 0.8333, 0.4958], ["Si", 0.1667, 1.0, 0.4958], ["Si", 0.3333, 0.3333, 0.4958], ["Si", 0.5, 0.6667, 0.4958], ["Si", 0.5, 0.1667, 0.4958], ["Si", 0.6667, 0.5, 0.4958], ["Si", 0.8333, 0.8333, 0.4958], ["Si", 0.6667, 1.0, 0.4958], ["Si", 0.8333, 0.3333, 0.4958], ["Si", 0.0, 0.6667, 0.4958], ["Si", 0.0, 0.1667, 0.4958], ["C", 0.1667, 0.6667, 0.4819], ["C", 0.3333, 0.0, 0.4819], ["C", 0.1667, 0.1667, 0.4819], ["C", 0.3333, 0.5, 0.4819], ["C", 0.5, 0.8333, 0.4819], ["C", 0.5, 0.3333, 0.4819], ["C", 0.6667, 0.6667, 0.4819], ["C", 0.8333, 0.0, 0.4819], ["C", 0.6667, 0.1667, 0.4819], ["C", 0.8333, 0.5, 0.4819], ["C", 0.0, 0.8333, 0.4819], ["C", 0.0, 0.3333, 0.4819], ["Si", 0.1667, 0.6667, 0.44], ["Si", 0.3333, 0.0, 0.44], ["Si", 0.1667, 0.1667, 0.44], ["Si", 0.3333, 0.5, 0.44], ["Si", 0.5, 0.8333, 0.44], ["Si", 0.5, 0.3333, 0.44], ["Si", 0.6667, 0.6667, 0.44], ["Si", 0.8333, 0.0, 0.44], ["Si", 0.6667, 0.1667, 0.44], ["Si", 0.8333, 0.5, 0.44], ["Si", 0.0, 0.8333, 0.44], ["Si", 0.0, 0.3333, 0.44], ["C", 1.0, 0.5, 0.4262], ["C", 0.1667, 0.8333, 0.4262], ["C", 0.0, 0.0, 0.4262], ["C", 0.1667, 0.3333, 0.4262], ["C", 0.3333, 0.6667, 0.4262], ["C", 0.3333, 0.1667, 0.4262], ["C", 0.5, 0.5, 0.4262], ["C", 0.6667, 0.8333, 0.4262], ["C", 0.5, 1.0, 0.4262], ["C", 0.6667, 0.3333, 0.4262], ["C", 0.8333, 0.6667, 0.4262], ["C", 0.8333, 0.1667, 0.4262], ["Si", 1.0, 0.5, 0.3842], ["Si", 0.1667, 0.8333, 0.3842], ["Si", 0.0, 0.0, 0.3842], ["Si", 0.1667, 0.3333, 0.3842], ["Si", 0.3333, 0.6667, 0.3842], ["Si", 0.3333, 0.1667, 0.3842], ["Si", 0.5, 0.5, 0.3842], ["Si", 0.6667, 0.8333, 0.3842], ["Si", 0.5, 1.0, 0.3842], ["Si", 0.6667, 0.3333, 0.3842], ["Si", 0.8333, 0.6667, 0.3842], ["Si", 0.8333, 0.1667, 0.3842], ["C", 0.1667, 0.6667, 0.3702], ["C", 0.3333, 0.0, 0.3702], ["C", 0.1667, 0.1667, 0.3702], ["C", 0.3333, 0.5, 0.3702], ["C", 0.5, 0.8333, 0.3702], ["C", 0.5, 0.3333, 0.3702], ["C", 0.6667, 0.6667, 0.3702], ["C", 0.8333, 0.0, 0.3702], ["C", 0.6667, 0.1667, 0.3702], ["C", 0.8333, 0.5, 0.3702], ["C", 0.0, 0.8333, 0.3702], ["C", 0.0, 0.3333, 0.3702], ["H", 0.1667, 0.6667, 0.3465], ["H", 0.3333, 0.0, 0.3465], ["H", 0.1667, 0.1667, 0.3465], ["H", 0.3333, 0.5, 0.3465], ["H", 0.5, 0.8333, 0.3465], ["H", 0.5, 0.3333, 0.3465], ["H", 0.6667, 0.6667, 0.3465], ["H", 0.8333, 0.0, 0.3465], ["H", 0.6667, 0.1667, 0.3465], ["H", 0.8333, 0.5, 0.3465], ["H", 0.0, 0.8333, 0.3465], ["H", 0.0, 0.3333, 0.3465], ["Si", 0.9963, 0.4976, 0.9984], ["Si", 0.1662, 0.8324, 0.9995], ["Si", 0.0043, 1.0, 0.0019], ["Si", 0.1639, 0.3293, 0.9997], ["Si", 0.3307, 0.659, 0.9984], ["Si", 0.3344, 0.1703, 0.0002], ["Si", 0.4974, 0.4967, 0.9988], ["Si", 0.6649, 0.8304, 0.0002], ["Si", 0.4986, 0.9928, 0.0013], ["Si", 0.6626, 0.3254, 0.9991], ["Si", 0.8291, 0.662, 0.0007], ["Si", 0.8327, 0.1602, 0.0006], ["C", 0.1656, 0.6641, 0.0121], ["C", 0.333, 0.9989, 0.0134], ["C", 0.1671, 0.1662, 0.0147], ["C", 0.3311, 0.4962, 0.0136], ["C", 0.4968, 0.8262, 0.014], ["C", 0.5012, 0.3333, 0.0138], ["C", 0.6641, 0.6643, 0.0137], ["C", 0.8336, 0.9956, 0.0143], ["C", 0.6655, 0.1604, 0.0139], ["C", 0.8306, 0.4954, 0.0134], ["C", 0.9996, 0.8301, 0.0138], ["C", 0.9971, 0.3314, 0.0131], ["Si", 0.1665, 0.6659, 0.0551], ["Si", 0.3332, 0.9998, 0.0556], ["Si", 0.1671, 0.1671, 0.0561], ["Si", 0.333, 0.4995, 0.0554], ["Si", 0.4992, 0.8312, 0.0558], ["Si", 0.5005, 0.3337, 0.0555], ["Si", 0.6658, 0.6661, 0.0556], ["Si", 0.8331, 0.9989, 0.0561], ["Si", 0.6665, 0.1657, 0.0557], ["Si", 0.8326, 0.4987, 0.0554], ["Si", 0.0001, 0.8326, 0.0558], ["Si", 0.9994, 0.3333, 0.0554], ["C", 0.1667, 0.5, 0.0696], ["C", 0.3333, 0.8333, 0.0696], ["C", 0.1667, 1.0, 0.0696], ["C", 0.3333, 0.3333, 0.0696], ["C", 0.5, 0.6667, 0.0696], ["C", 0.5, 0.1667, 0.0696], ["C", 0.6667, 0.5, 0.0696], ["C", 0.8333, 0.8333, 0.0696], ["C", 0.6667, 1.0, 0.0696], ["C", 0.8333, 0.3333, 0.0696], ["C", 0.0, 0.6667, 0.0696], ["C", 0.0, 0.1667, 0.0696], ["Si", 0.1667, 0.5, 0.1116], ["Si", 0.3333, 0.8333, 0.1116], ["Si", 0.1667, 1.0, 0.1116], ["Si", 0.3333, 0.3333, 0.1116], ["Si", 0.5, 0.6667, 0.1116], ["Si", 0.5, 0.1667, 0.1116], ["Si", 0.6667, 0.5, 0.1116], ["Si", 0.8333, 0.8333, 0.1116], ["Si", 0.6667, 1.0, 0.1116], ["Si", 0.8333, 0.3333, 0.1116], ["Si", 0.0, 0.6667, 0.1116], ["Si", 0.0, 0.1667, 0.1116], ["C", 0.1667, 0.6667, 0.1256], ["C", 0.3333, 0.0, 0.1256], ["C", 0.1667, 0.1667, 0.1256], ["C", 0.3333, 0.5, 0.1256], ["C", 0.5, 0.8333, 0.1256], ["C", 0.5, 0.3333, 0.1256], ["C", 0.6667, 0.6667, 0.1256], ["C", 0.8333, 0.0, 0.1256], ["C", 0.6667, 0.1667, 0.1256], ["C", 0.8333, 0.5, 0.1256], ["C", 0.0, 0.8333, 0.1256], ["C", 0.0, 0.3333, 0.1256], ["Si", 0.1667, 0.6667, 0.1674], ["Si", 0.3333, 0.0, 0.1674], ["Si", 0.1667, 0.1667, 0.1674], ["Si", 0.3333, 0.5, 0.1674], ["Si", 0.5, 0.8333, 0.1674], ["Si", 0.5, 0.3333, 0.1674], ["Si", 0.6667, 0.6667, 0.1674], ["Si", 0.8333, 0.0, 0.1674], ["Si", 0.6667, 0.1667, 0.1674], ["Si", 0.8333, 0.5, 0.1674], ["Si", 0.0, 0.8333, 0.1674], ["Si", 0.0, 0.3333, 0.1674], ["C", 1.0, 0.5, 0.1813], ["C", 0.1667, 0.8333, 0.1813], ["C", 0.0, 0.0, 0.1813], ["C", 0.1667, 0.3333, 0.1813], ["C", 0.3333, 0.6667, 0.1813], ["C", 0.3333, 0.1667, 0.1813], ["C", 0.5, 0.5, 0.1813], ["C", 0.6667, 0.8333, 0.1813], ["C", 0.5, 1.0, 0.1813], ["C", 0.6667, 0.3333, 0.1813], ["C", 0.8333, 0.6667, 0.1813], ["C", 0.8333, 0.1667, 0.1813], ["Si", 1.0, 0.5, 0.2232], ["Si", 0.1667, 0.8333, 0.2232], ["Si", 0.0, 0.0, 0.2232], ["Si", 0.1667, 0.3333, 0.2232], ["Si", 0.3333, 0.6667, 0.2232], ["Si", 0.3333, 0.1667, 0.2232], ["Si", 0.5, 0.5, 0.2232], ["Si", 0.6667, 0.8333, 0.2232], ["Si", 0.5, 1.0, 0.2232], ["Si", 0.6667, 0.3333, 0.2232], ["Si", 0.8333, 0.6667, 0.2232], ["Si", 0.8333, 0.1667, 0.2232], ["C", 0.1667, 0.6667, 0.2372], ["C", 0.3333, 0.0, 0.2372], ["C", 0.1667, 0.1667, 0.2372], ["C", 0.3333, 0.5, 0.2372], ["C", 0.5, 0.8333, 0.2372], ["C", 0.5, 0.3333, 0.2372], ["C", 0.6667, 0.6667, 0.2372], ["C", 0.8333, 0.0, 0.2372], ["C", 0.6667, 0.1667, 0.2372], ["C", 0.8333, 0.5, 0.2372], ["C", 0.0, 0.8333, 0.2372], ["C", 0.0, 0.3333, 0.2372], ["H", 0.1667, 0.6667, 0.2609], ["H", 0.3333, 0.0, 0.2609], ["H", 0.1667, 0.1667, 0.2609], ["H", 0.3333, 0.5, 0.2609], ["H", 0.5, 0.8333, 0.2609], ["H", 0.5, 0.3333, 0.2609], ["H", 0.6667, 0.6667, 0.2609], ["H", 0.8333, 0.0, 0.2609], ["H", 0.6667, 0.1667, 0.2609], ["H", 0.8333, 0.5, 0.2609], ["H", 0.0, 0.8333, 0.2609], ["H", 0.0, 0.3333, 0.2609], ["O", 0.0578, 0.3952, 0.9053], ["O", 0.3285, 0.8904, 0.7762], ["O", 0.0158, 0.5188, 0.643], ["N", 0.9603, 0.3934, 0.8473], ["O", 0.5846, 0.1587, 0.8222], ["O", 0.8121, 0.0717, 0.8422], ["O", 0.6603, 0.3044, 0.9635], ["O", 0.8833, 0.9915, 0.7282], ["Ta", 0.2901, 0.0437, 0.785], ["Ta", 0.1215, 0.5433, 0.8714], ["O", 0.0139, 0.2257, 0.7903], ["Dy", 0.6561, 0.6511, 0.8062], ["O", 0.4502, 0.6448, 0.7851], ["N", 0.8605, 0.0707, 0.9051], ["O", 0.3313, 0.1784, 0.6454], ["Dy", 0.4929, 0.8643, 0.8076], ["Dy", 0.7851, 0.4753, 0.8682], ["O", 0.2858, 0.0445, 0.891], ["Dy", 0.2968, 0.2429, 0.8725], ["O", 0.2367, 0.0698, 0.8239], ["O", 0.0125, 0.0109, 0.9651], ["Dy", 0.2488, 0.7366, 0.7372], ["O", 0.1633, 0.8201, 0.6415], ["O", 0.5248, 0.2855, 0.8646], ["Ta", 0.7012, 0.5439, 0.67], ["Dy", 0.6001, 0.3389, 0.737], ["N", 0.4352, 0.6957, 0.7218], ["Dy", 0.8196, 0.3073, 0.9346], ["O", 0.4481, 0.2386, 0.7789], ["Dy", 0.3403, 0.0224, 0.9387], ["Ta", 0.1683, 0.6643, 0.6668], ["O", 0.9643, 0.8826, 0.8483], ["Dy", 0.1752, 0.9899, 0.6723], ["O", 0.8274, 0.1812, 0.6436], ["O", 0.6625, 0.3508, 0.6433], ["Dy", 0.8097, 0.2418, 0.8032], ["O", 0.3357, 0.1768, 0.9646], ["Ta", 0.9185, 0.2115, 0.871], ["Dy", 0.858, 0.7808, 0.7411], ["O", 0.0946, 0.22, 0.858], ["Dy", 0.3227, 0.3548, 0.6724], ["O", 0.2182, 0.8247, 0.6958], ["O", 0.4965, 0.5036, 0.963], ["Dy", 0.6482, 0.1758, 0.6725], ["O", 0.3539, 0.4154, 0.9047], ["Ta", 0.9624, 0.461, 0.7357], ["Dy", 0.9912, 0.0241, 0.8107], ["Dy", 0.0853, 0.1878, 0.7425], ["O", 0.4593, 0.4213, 0.7139], ["O", 0.9903, 0.5021, 0.9613], ["Dy", 0.6548, 0.5943, 0.9289], ["N", 0.3352, 0.6739, 0.6492], ["O", 0.6719, 0.6081, 0.8746], ["O", 0.6924, 0.993, 0.6881], ["O", 0.4946, 0.0095, 0.6443], ["O", 0.4077, 0.4042, 0.8317], ["O", 0.1604, 0.1645, 0.698], ["Dy", 0.5585, 0.7635, 0.6795], ["O", 0.4876, 0.9683, 0.9647], ["O", 0.7513, 0.2447, 0.8866], ["N", 0.6644, 0.8424, 0.9606], ["O", 0.9624, 0.643, 0.735], ["Ta", 0.2408, 0.4664, 0.932], ["Ta", 0.5293, 0.3109, 0.8209], ["O", 0.7888, 0.4933, 0.9162], ["Dy", 0.5254, 0.0796, 0.8703], ["O", 0.3694, 0.898, 0.8433], ["N", 0.8454, 0.6603, 0.6451], ["O", 0.5782, 0.7501, 0.9067], ["Ta", 0.4905, 0.8128, 0.9363], ["Dy", 0.7216, 0.0744, 0.7356], ["O", 0.2826, 0.3924, 0.7585], ["O", 0.4723, 0.9459, 0.9106], ["N", 0.5278, 0.5261, 0.6482], ["Dy", 0.7845, 0.856, 0.8737], ["O", 0.2977, 0.6355, 0.899], ["Dy", 0.9878, 0.6794, 0.9329], ["O", 0.5586, 0.1354, 0.7185], ["O", 0.1441, 0.3211, 0.645], ["O", 0.6414, 0.5825, 0.7578], ["N", 0.1671, 0.3389, 0.962], ["O", 0.6005, 0.7781, 0.8386], ["Ta", 0.8535, 0.9739, 0.9411], ["O", 0.8257, 0.6621, 0.9647], ["O", 0.7119, 0.6924, 0.6975], ["O", 0.7851, 0.3236, 0.7587], ["Dy", 0.4515, 0.6033, 0.8681], ["O", 0.1659, 0.8382, 0.9623], ["N", 0.1285, 0.0161, 0.7656], ["Ta", 0.455, 0.5554, 0.7442], ["O", 0.1132, 0.5462, 0.702], ["O", 0.8372, 0.83, 0.7878], ["Dy", 0.9381, 0.1156, 0.6763], ["O", 0.8677, 0.822, 0.9186], ["O", 0.7394, 0.4207, 0.6983], ["Dy", 0.1634, 0.8777, 0.8579], ["O", 0.2652, 0.5885, 0.8403], ["N", 0.1039, 0.5222, 0.7645], ["O", 0.8368, 0.1448, 0.9639], ["N", 0.3338, 0.6533, 0.9584], ["O", 0.9353, 0.265, 0.7192], ["N", 0.0408, 0.6606, 0.8805], ["Dy", 0.2079, 0.4488, 0.7995], ["N", 0.9948, 0.9871, 0.6474], ["O", 0.6788, 0.0245, 0.7827], ["N", 0.708, 0.4665, 0.8167]]}, "definitions": "The barrier for holes is the channel's valence edge less the insulator's, and that for electrons is the insulator's conduction edge less the channel's. By our own rule, the glass's valence edge passes over one filled level for every 20 anions, which in oxides usually puts it 0.2 to 0.7 eV under the highest, and with nitrogen can put it further. Its conduction edge passes over up to as many empty levels that are spread over fewer than ten atoms.", "run_times": ["r²SCAN and HSE06 on the channel's crystal in our DFT code (8 atoms): 8 s on 16 vCPUs (Intel Xeon).", "melt, quench and vibrations of the glass with PET-MAD, 6 runs (98 atoms): 1,190 to 1,310 s each on 4 vCPUs (Intel Xeon).", "r²SCAN relaxation of the glass in our DFT code, 6 runs (98 atoms): 149 to 1,296 s each on 16 vCPUs (Intel Xeon).", "levels of the glass in our DFT code, once with HSE06 and twice with dielectric-dependent PBE0, 6 runs (98 atoms): 346 to 467 s each on 16 vCPUs (Intel Xeon).", "melt and quench of the insulator on the channel with PET-MAD, 10 runs (274 atoms): 552 to 1,794 s each on 16 vCPUs (AMD EPYC, Intel Xeon).", "r²SCAN relaxation of the stack in our DFT code, 10 runs (370 atoms): 168 to 828 s each on 16 vCPUs (Intel Xeon)."]}